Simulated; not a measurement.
{"formula": "MgWO4", "space_group": "P2/c", "property": "the optical frequencies, with the atoms that move in each", "method": {"name": "lattice dynamics at Γ, starting from the crystal as relaxed in r²SCAN", "program": "our DFT code", "run_in": "r²SCAN", "as_run": ["Our DFT code calculated the vibrations at Γ by perturbation theory in r²SCAN, for the relaxed crystal."], "in_general": "The harmonic frequencies at the zone centre of the primitive cell are calculated in the ground state's own method and magnetic order, for a metal or an insulator. They leave out the longitudinal shift, anharmonicity and the rest of the zone, so they can't show that a crystal is stable. Against 15 or more crystals' measurements, r²SCAN's and HSE06's highest frequency was typically 2 or 3% off, more if soft. Our DFT code gives the force constants, or VASP the forces on displaced atoms, from which our own scripts take them. The scripts impose the crystal's symmetry and the acoustic sum rule, and find the modes."}, "notes": ["Our DFT code calculated the vibrations at Γ by perturbation theory in r²SCAN, for the relaxed crystal."], "values": {"lowest_optical_vibration_at_Γ_in_cm⁻¹": 98, "highest_vibration_at_Γ_without_the_longitudinal_shift_in_cm⁻¹": 921}, "structure": {"cell": {"a": 4.685, "b": 5.687, "c": 4.923, "beta": 90.5}, "sites": [["Mg", "2e", 0, 0.1712, 0.25], ["W", "2f", 0.5, 0.6827, 0.25], ["O", "4g", 0.243, 0.1229, 0.5995], ["O", "4g", 0.284, 0.3925, 0.0634]], "relaxed_in": "r²SCAN", "starting_structure": "a measured one from the Crystallography Open Database"}, "notes_on_the_results": {"notes": ["Optical vibrations at Γ in cm⁻¹, each with the element that has the largest share of its kinetic energy: 98 (90% W), 153 (80% W), 186 (52% W), 197 (71% O), 220 (58% O), 245 (77% O), 268 (83% Mg), 269 (81% Mg), 277 (87% O), 284 (58% Mg), 300 (75% O), 302 (74% Mg), 318 (94% O), 338 (93% O), 348 (89% O), 355 (68% Mg), 360 (95% O), 365 (63% Mg), 396 (71% O), 425 (96% O), 446 (98% O), 468 (94% O), 507 (96% O), 514 (97% O), 552 (99% O), 569 (89% O), 678 (97% O), 683 (96% O), 717 (97% O), 785 (89% O), 813 (91% O), 874 (99% O), 921 (96% O). In a polar crystal these are the transverse frequencies.", "Each element's frequency in cm⁻¹, if one of its atoms moved in every primitive cell, all in step, with the other atoms held, as a root mean square over sites and directions: Mg 304, W 258 and O 529. The root mean square of all the frequencies at Γ, with the three acoustic ones as zero, is 461 cm⁻¹."]}, "run_times": {"this_calculation": ["Our DFT code, r²SCAN DFPT Γ-point phonons with their ground state (12 atoms, 72 k-points): 3.2 min on 16 vCPUs (Intel Xeon)."]}}